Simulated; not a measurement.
{"formula": "TaSeO5", "space_group": "P1", "property": "effective masses", "method": {"name": "r²SCAN without spin–orbit coupling or phonons, as the bare bands' conductivity masses, averaged over each edge's carriers at 300 K", "program": "The DFT code and BoltzTraP2 26.3.1", "known_error": "We have no test on bands as narrow as its holes', whose masses depend strongly on the functional, and whose real carriers often hop as small polarons, while in our tests the electrons' masses of 12 semiconductors were 8% off HSE06's."}, "notes": ["A carrier's mass is the harmonic mean over directions.", "The distance to the next band is the least at one k-point, among the states within 0.1 eV of the edge.", "Spin–orbit coupling on its heavy atoms can change the masses markedly.", "Coordinates of k are in the reciprocal axes of the conventional cell.", "The remaining notes are on the crystal's structure and ground state.", "In a wide-gap oxide of Ti, V, Nb, Ta, Mo or W, the gap in r²SCAN is typically 0 to 15% below the measured edge of absorption, by our tests."], "values": {"electron_mass_mₑ": 1.3, "electron_masses_by_direction_mₑ": {"at 20° from a": 0.67, "at 4° from [1−11]": 1.7, "at 6° from [111]": 3.4}, "electron_density_of_states_mass_mₑ": 2.3, "effective_density_of_conduction_states_at_300_K_per_cm3": 8.8e+19, "conduction_bottom_at": "near k = (0.01, 0.19, −0.37)", "distance_to_the_next_conduction_band_eV": 0.39, "hole_mass_mₑ": 7.5, "hole_masses_by_direction_mₑ": {"at 12° from a": 4.4, "at 17° from the normal to the ac plane": 8.9, "at 20° from c": 16}, "hole_density_of_states_mass_mₑ": 7.9, "effective_density_of_valence_states_at_300_K_per_cm3": 5.6e+20, "valence_top_at": "zone-boundary point k = (0.5, 0, −0.5)", "distance_to_the_next_valence_band_eV": 0.21}, "structure": {"cell": {"a": 5.283, "b": 6.853, "c": 7.199, "alpha": 104.32, "beta": 111.78, "gamma": 104.52}, "sites": [["Ta", "1a", 0, 0, 0], ["Ta", "1a", 0.4033, 0.5065, 0.5097], ["Se", "1a", 0.4036, 0.1203, 0.7352], ["Se", "1a", 0.5758, 0.8408, 0.2468], ["O", "1a", 0.1109, 0.5727, 0.5155], ["O", "1a", 0.2239, 0.1607, 0.8874], ["O", "1a", 0.229, 0.2152, 0.2868], ["O", "1a", 0.272, 0.833, 0.0527], ["O", "1a", 0.5104, 0.3721, 0.7348], ["O", "1a", 0.4649, 0.6073, 0.276], ["O", "1a", 0.7304, 0.053, 0.4652], ["O", "1a", 0.7217, 0.1501, 0.9455], ["O", "1a", 0.7427, 0.7656, 0.7288], ["O", "1a", 0.789, 0.8129, 0.1313]], "relaxed_in": "r²SCAN", "starting_structure": "a calculated one from the Alexandria database"}, "ground_state": {"method": "r²SCAN", "program": "dft", "energy_above_hull_meV_per_atom": 88, "magnetic_order": "none"}, "run_times": {"this_property": ["r²SCAN single point with band energies, 5 runs (14 atoms, 48 k-points): from 18 s (bands at 128 k-points) to 23 s (bands at 320 k-points) on 16 vCPUs (AMD EPYC), summing to 1.7 min.", "r²SCAN single point with band energies (14 atoms, 48 k-points, bands at 1 k-point): 19 s on 4 vCPUs (AMD EPYC).", "BoltzTraP2, band interpolation and Boltzmann transport (14 atoms, 5 bands, 627 irreducible k-points): 13 s on 4 vCPUs (AMD EPYC).", "Together these used 30 vCPU-minutes."]}}